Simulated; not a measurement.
{"material": "amorphous Al₅₈Ge₃₅B₇ oxide", "family": "silicate glasses and oxynitrides", "design": {"base": "Al", "second": "Ge", "second_percent": 35, "third": "B", "third_percent": 7, "fourth": null, "fourth_percent": 0, "nitrogen": 0}, "nominal_atomic_percent": {"Al": 21.68, "B": 2.62, "Ge": 13.08, "O": 62.62}, "method": "The learned potential PET-MAD-S 1.6 cooled 6 melts of about 99 atoms (starting temperature 3500 to 4000 K) at 97 to 110 K/ps, with its pressure corrected to DFT's, to 45% of their starting temperature, and then to 300 K in a few ps. r²SCAN+rVV10 then relaxed each glass's atoms and volume at 0 K. Springs kept the hot anions from pairing. So fast a quench leaves more disorder than a real glass has, and the composition may really crystallise or unmix. VASP then calculated the cells in r²SCAN+rVV10 at one k-point, without spin. A cell counts as relaxed if no force is over 0.15 eV/Å. A learned potential proposes how the ions follow a strain or a field, and directions in which it slides are pinned. That can leave one cell's modulus a fifth too high. The moduli are Voigt's averages, an upper bound. Neighbours are counted within 1.32 times the cation's usual distance to its three nearest anions, and their means are over the cations. The mean bond length averages each kind of bond's median. The formation energy is from the elements' crystals and molecules, whose runs had their own cutoff and k-meshes, with no correction. The electrons' responses are plain r²SCAN's. The spectrum is of independent electrons on a finer mesh, with the empty bands raised by HSE06's shift. Tauc's line is fitted where α is 30,000 to 200,000 per cm, and no gap is given where it ends well below the cells' lowest transitions. The index is at 633 nm, from ε∞ in a finite field, with that spectrum's dispersion.", "check_against_measurements": {"summary": "Against measurements on dense films and bulk glasses of oxides and oxynitrides, this method's mean error, and its root-mean-square error in a change, were: density 1% low and 5% (45 cases); Young's modulus 18% low and 21% (29 cases); index 1% high and 3% (34 cases); dielectric constant κ 3% low and 37% (76 cases); Tauc gap 13% low and 23% (31 cases, and 1 with no value). Over amorphous materials of all sorts, they were 1% high and 2% for 50 bond lengths, and 1% high and 13% for 53 coordination numbers. No formation energy or thermal conductivity was compared.", "properties": {"density": {"bar": "met", "least_change_taken_as_resolved": "12%"}, "Young's modulus": {"bar": "missed, with an error in a change of 21% (23% among films), against a bar of 11% and 64% for predicting no change", "least_change_taken_as_resolved": "26%"}, "refractive index": {"bar": "missed, with an error in a change of 4.1% among films, against a bar of 3.5% and 19% for predicting no change", "least_change_taken_as_resolved": "7%"}, "dielectric constant κ": {"bar": "missed, with an error in a change of 37% (45% among films), against a bar of 15% and 90% for predicting no change", "least_change_taken_as_resolved": "45%"}, "Tauc gap": {"bar": "missed, with an error in a change of 23%, against a bar of 9% and 39% for predicting no change", "least_change_taken_as_resolved": "26%"}, "mean bond length": {"bar": "missed, with an error in a change of 2.7% among films, against a bar of 2% and 22% for predicting no change", "least_change_taken_as_resolved": "4%"}, "mean coordination number": {"bar": "missed, with an error in a change of 13% (15% among films), against a bar of 10% and 69% for predicting no change", "least_change_taken_as_resolved": "17%"}}}, "density_g_per_cm3": {"mean": 3.637, "standard_error": 0.044, "cells": 6}, "youngs_modulus_gpa": {"mean": 110.239, "standard_error": 6.124, "cells": 5}, "refractive_index": {"mean": 1.704, "standard_error": 0.011, "cells": 4}, "static_dielectric_constant": {"mean": 9.313, "standard_error": 0.543, "cells": 4}, "tauc_gap_ev": {"mean": 4.729, "standard_error": 0.06, "cells": 4}, "mean_coordination": {"mean": 4.482, "standard_error": 0.043, "cells": 6}, "mean_bond_length_angstrom": {"mean": 1.783, "standard_error": 0.003, "cells": 6}, "formation_energy_ev_per_atom": {"mean": -2.572, "standard_error": 0.002, "cells": 6}, "reuss_lower_bound_on_youngs_modulus_gpa": 89.57, "neighbours": {"Al": {"O": {"number": 4.69, "median_distance_angstrom": 1.821}}, "B": {"O": {"number": 3.333, "median_distance_angstrom": 1.402}}, "Ge": {"O": {"number": 4.359, "median_distance_angstrom": 1.77}}, "O": {"Al": {"number": 1.626, "median_distance_angstrom": 1.821}, "B": {"number": 0.134, "median_distance_angstrom": 1.402}, "Ge": {"number": 0.914, "median_distance_angstrom": 1.77}}}, "spectrum": {"note": "Near and below the gap it includes the defect states that so fast a quench leaves.", "photon_energy_ev": [3.7, 4.2, 4.7, 5.2, 5.7, 6.2, 6.7, 7.2, 7.7], "epsilon_2": [0.0, 0.0, 0.01, 0.041, 0.205, 0.415, 0.653, 0.853, 1.06]}, "notes_on_the_results": {"remarks": ["Cell 4 gave no elastic constants. They came out unstable, which this method's noise can cause.", "HSE06's highest filled and lowest empty levels at Γ, which may be a defect's, lie 4.75, 4.81, 4.66, 4.60 eV apart in the cells. It puts the six levels on each side of the gap 1.31 eV further apart, on average, than r²SCAN does.", "Tauc's line is fitted to the cells' mean r²SCAN spectrum of independent electrons, raised by that much, where α is 30,000 to 200,000 cm⁻¹. α first reaches 10,000 cm⁻¹ at 5.35 eV and 100,000 cm⁻¹ at 6.60 eV.", "The cells' own indices are 1.720, 1.673, 1.722, 1.702, and those cells' mean density is 3.663 g/cm³."]}, "run_times": ["melt and quench on the learned potential PET-MAD-S 1.6 (with VASP's single points, to correct its pressure), 6 runs (99 atoms): 6,794 to 10,158 s each on 4 vCPUs (AMD EPYC).", "r²SCAN+rVV10 relaxation in VASP, 6 runs (99 atoms): 348 to 4,603 s each on 16 vCPUs (AMD EPYC, Intel Xeon).", "r²SCAN response to a field in VASP, 4 runs (99 atoms): 641 to 2,269 s each on 16 vCPUs (AMD EPYC, Intel Xeon).", "r²SCAN+rVV10 force constants in VASP, 4 runs (99 atoms): 620 to 1,228 s each on 16 vCPUs (AMD EPYC, Intel Xeon).", "r²SCAN+rVV10 elastic constants in VASP, 5 runs (99 atoms): 1,313 to 2,722 s each on 16 vCPUs (AMD EPYC, Intel Xeon).", "HSE06 levels in VASP, 4 runs (99 atoms): 119 to 691 s each on 16 vCPUs (AMD EPYC, Intel Xeon).", "r²SCAN optical spectrum in VASP, 4 runs (99 atoms): 605 to 899 s each on 16 vCPUs (AMD EPYC, Intel Xeon).", "r²SCAN+rVV10 elastic constants in VASP, with no result: 1,123 s on 16 vCPUs (AMD EPYC)."]}